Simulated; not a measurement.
{"formula": "TiNbRu", "space_group": "Cmcm", "property": "Mössbauer parameters", "of": {"nucleus": "99Ru"}, "method": {"name": "r²SCAN", "program": "dft", "known_error": "In our tests its isomer shifts missed 11 measured ones by 0.06 mm/s on average, of a range of 1.9."}, "notes": ["The parameters are for atoms at rest. Velocities are for the γ ray of 89.4 keV. The coupling is eQVzz, for the excited level's tabulated quadrupole moment Q of +231 mb (Stone, IAEA, INDC(NDS)-0833, 2021).", "The isomer shift is against Ru metal, from the density at the nucleus by a straight line that is fitted to the measured shifts of 11 sites. Four of those are complex ions, which we calculated in salts of our own choice. We haven't compared this nucleus's calculated couplings with measured ones."], "values": {"sites": {"Ru": {"isomer_shift_mm_per_s": 0.03, "quadrupole_coupling_mm_per_s": 0.22, "Vzz_1e21_V_per_m2": 2.84, "asymmetry": 0.59, "Vzz_axis": "along a"}}}, "structure": {"cell": {"a": 3.139, "b": 13.642, "c": 4.397}, "sites": [["Ti", "4c", 0, 0.077, 0.25], ["Nb", "4c", 0, 0.7552, 0.25], ["Ru", "4c", 0, 0.4195, 0.25]], "relaxed_in": "r²SCAN", "starting_structure": "a calculated one from the Alexandria database"}, "ground_state": {"method": "r²SCAN", "program": "dft", "energy_above_hull_meV_per_atom": 34, "magnetic_order": "none"}, "notes_on_the_results": {"notes": ["By Löwdin's projections, Ru's d orbitals hold 7.38 electrons, and dxy + dx²−y² − (dxz + dyz)/2 − dz² is +0.02, with z along the axis of Vzz. These counts move charge from anions to cations, so they compare only between sites with like neighbours, and to about 0.03 electron. A positive imbalance makes Vzz more positive, but uneven p orbitals, which aren't counted, often outweigh it."]}, "run_times": {"this_property": ["r²SCAN single point with electric field gradients (6 atoms, 4,500 k-points): 17 s on 16 vCPUs (AMD EPYC).", "r²SCAN single point with electric field gradients (6 atoms, 1,980 k-points): 29 s on 4 vCPUs (AMD EPYC).", "r²SCAN single point (6 atoms, 972 k-points): 21 s on 4 vCPUs (AMD EPYC).", "Together these used 7.9 vCPU-minutes."]}}